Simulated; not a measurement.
{"formula": "Sr4PSe2Cl", "space_group": "I4/mmm", "property": "relaxed structure and formation energy", "method": {"name": "r²SCAN+rVV10", "program": "dft"}, "notes": ["A learned potential took the relaxation's first steps, and DFT finished it. No distortion of lower symmetry was looked for, except any that an order of spins or orbitals brings, so the crystal may be unstable against one.", "The hull is built from a list of measured and predicted phases of these elements, in the same method. Most of those were relaxed by a learned potential and then loosely by DFT, which in a few left the potential's cell as it was.", "A label such as Sr1 counts that element's sites, in the structure's order.", "Our list of phases has no other structure of this formula, so none was compared.", "The gap in r²SCAN+rVV10 is typically 20 to 30% too narrow, by our tests."], "values": {"formation_energy_eV_per_atom": -2.185, "energy_above_hull_meV_per_atom": 4, "cohesive_energy_eV_per_atom": 4.44, "band_gap_eV": 1.55, "gap_is_direct": false, "least_direct_gap_eV": 1.58, "density_g_per_cm3": 4.0, "volume_Å3_per_atom": 29.81, "magnetic_order": "none", "dimensions_of_bonding": 3, "is_polar": false, "nearest_neighbours_Å": {"Sr–P": 2.94, "Sr–Cl": 3.08, "Sr–Se": 3.09}, "neighbours": {"Sr1": "2 P at 3.08 Å, 2 Cl at 3.08 Å and 2 Se at 3.13 Å [SrP₂Cl₂Se₂ octahedron]", "Sr2": "1 P at 2.94 Å, 4 Se at 3.09 Å and 1 Cl at 3.33 Å [SrPSe₄Cl octahedron, angles 86 to 94°]", "P": "6 Sr (2 at 2.94 and 4 at 3.08 Å)", "Se": "6 Sr (4 at 3.09 and 2 at 3.13 Å)", "Cl": "6 Sr (4 at 3.08 and 2 at 3.33 Å)"}, "lowest_mixture_of_other_formulas": [{"formula": "SrSe", "space_group": "Fm-3m", "share_of_atoms": 0.5, "formation_energy_eV_per_atom": -2.388, "structure_is_from": "the Materials Project"}, {"formula": "Sr2PCl", "space_group": "I4_1/amd", "share_of_atoms": 0.5, "formation_energy_eV_per_atom": -1.99, "structure_is_from": "our own calculations"}], "energy_above_that_mixture_meV_per_atom": 4}, "structure": {"cell": {"a": 6.167, "c": 12.54}, "sites": [["Sr", "4c", 0, 0.5, 0], ["Sr", "4e", 0, 0, 0.2345], ["P", "2a", 0, 0, 0], ["Se", "4d", 0, 0.5, 0.25], ["Cl", "2b", 0, 0, 0.5]], "relaxed_in": "r²SCAN+rVV10", "before_relaxation": {"source": "a calculated one from the Alexandria database", "space_group": "I4/mmm", "cell": {"a": 6.22, "c": 12.719}, "sites": [["Sr", "4c", 0, 0.5, 0], ["Sr", "4e", 0, 0, 0.2318], ["P", "2a", 0, 0, 0], ["Se", "4d", 0, 0.5, 0.25], ["Cl", "2b", 0, 0, 0.5]]}}, "notes_on_the_results": {"notes": ["Through its 2 P, 2 Se and 2 Cl, Sr1 shares edges with 12 Sr, and corners with 6 Sr (Sr–Cl/P/Se–Sr 180°). Through its 1 P, 4 Se and 1 Cl, Sr2 shares edges with 12 Sr, and corners with 6 Sr (Sr–P/Se/Cl–Sr 173 to 180°).", "The formation energy is relative to fcc Sr (ferromagnetic in r²SCAN+rVV10, unlike the real metal; the moments lower that metal by about 8 meV per Sr atom), black P (measured enthalpies usually start from red P or else from white P, which lies higher), trigonal Se and Cl₂ molecules.", "No moments survive from a start with parallel spins.", "The band gap is indirect, from the zone-boundary point k = (0, 0, 1) to Γ. The least direct gap lies at the zone-boundary point k = (0, 0, 1). Here k is in the reciprocal axes of the conventional cell."], "on_the_method": {"known_error": "On compounds with a large volume per atom in our tests, it missed measured formation enthalpies by 0.06 eV per atom and volumes by 1.7% on average. Its competing phases and elements may have used any of our builds. Put on one zero, their energies agreed within 0.13 meV per atom in nine of ten, but about one magnetic run in fifty ended in another state."}}, "run_times": {"relaxation_and_ground_state": ["The learned potential PET-MAD, first guess at the structure, which DFT may not use (8 atoms): 18 s on 4 vCPUs (AMD EPYC).", "r²SCAN+rVV10 single point, 2 runs (8 atoms): 7 s (36 k-points, spin-polarised) and 11 s (144 k-points) on 4 vCPUs.", "r²SCAN+rVV10 relaxation (8 atoms, 36 k-points, 5 steps): 10 s on 4 vCPUs (AMD EPYC).", "r²SCAN+rVV10 single point with band energies, 2 runs (8 atoms, 36 k-points): 11 s (bands at 19 k-points) and 20 s (bands at 49 k-points) on 4 vCPUs (Intel Xeon).", "Together these used 5.1 vCPU-minutes."]}}